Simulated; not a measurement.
{"formula": "Ba2UPuO6", "space_group": "I4/m", "property": "magnetic ground state among collinear orders", "method": {"name": "r²SCAN+U (U = 1 eV on uranium and 1 eV on Pu)", "program": "dft", "known_error": "Our tests don't give its error for the magnetic order of a compound of Np or Pu, and it can choose the wrong order, or give one to a crystal that really has none."}, "notes": ["The moments are spins alone, and a site's is that within a sphere whose radius is about 0.4 of its atom's shortest bond.", "A label such as O2 counts that element's sites, in the structure's order.", "The values with spin–orbit coupling rest on a further run, with no atom moved and the spins started along c. All the others leave it out. A small change in an actinide's spin doesn't show that the coupling matters little.", "The moments on uranium and plutonium are the spins alone, without the orbital moment, which opposes the spin and is usually as large or larger. The real moments on uranium and plutonium, and their order, may be quite different, or they may vanish. With five 5f electrons plutonium's real moment is about 1 μB at most, and with six it is zero, so a larger spin here doesn't mean a larger real moment.", "In our tests on UO₂, CeO₂ and CeF₃, the gap in r²SCAN+U was about 1 to 3 eV too narrow (against the measured gaps in Chen and Kaltsoyannis, J. Phys. Chem. C 126, 11426, 2022; Lukens et al., Chemical Science, 2023; and Itoh et al., Journal of Luminescence, 2009).", "With spin–orbit coupling a gap in r²SCAN+U is usually too narrow, so it needn't be nearer the real one than the gap without."], "caution": "Some of these results are doubtful; see the notes after them.", "values": {"magnetic_order": "antiferromagnetic", "kind_of_order_is_decided_in_this_method": true, "net_moment_μB_per_formula_unit": 0.0, "site_moments_μB": {"U": [0.93, -0.93], "Pu": [4.33, -4.33], "O2": [0.04, -0.04]}, "with_spin_orbit": {"sizes_of_spin_moments_μB": {"U": 0.87, "Pu": 4.15}}, "without_it_on_the_same_k_points": {"sizes_of_spin_moments_μB": {"U": 0.93, "Pu": 4.33}}, "list_of_orders": [{"order": "the ground state's order (spins opposed in none of the Pu–U pairs at 4.37 Å, none at 4.39 Å and all at 4.48 Å)", "energy_meV_per_magnetic_atom": -1.2}, {"order": "spins opposed in all of the Pu–U pairs at 4.37 Å, none at 4.39 Å and all at 4.48 Å", "energy_meV_per_magnetic_atom": -0.5}, {"order": "parallel spins", "energy_meV_per_magnetic_atom": 0}, {"order": "spins opposed in all of the Pu–U pairs at 4.37 Å, none at 4.39 Å and none at 4.48 Å", "energy_meV_per_magnetic_atom": 0.4}, {"order": "Pu opposed to U (spins opposed in all of the Pu–U pairs at 4.37 Å, all at 4.39 Å and all at 4.48 Å)", "energy_meV_per_magnetic_atom": 9.7}]}, "structure": {"cell": {"a": 6.195, "c": 8.955}, "sites": [["Ba", "4d", 0, 0.5, 0.25], ["U", "2a", 0, 0, 0], ["Pu", "2b", 0, 0, 0.5], ["O", "4e", 0, 0, 0.2414], ["O", "8h", 0.1776, 0.3003, 0]], "relaxed_in": "r²SCAN+U (U = 1 eV on uranium and 1 eV on Pu)", "starting_structure": "a calculated one from the Alexandria database"}, "ground_state": {"method": "r²SCAN+U", "program": "dft", "energy_above_hull_meV_per_atom": 0}, "notes_on_the_results": {"notes": ["By their coarse meshes of k-points, the list's energies can be several meV off.", "One compound that might be among its lowest competing phases, Ba₁₇U₁₁O₄₂ (from the Materials Project, space group P-1, with 70 atoms in its primitive cell), went uncalculated, so the energy above the hull may be too low.", "Learned potentials relaxed some other structures of this formula and put them higher, and DFT didn't calculate them, so one may still be lower.", "Spins are parallel out to 4.38 Å, and opposed in all of the Pu–U pairs at 4.48 Å and in none of the Pu–Pu pairs at 6.19 Å. The spins form alternating (001) layers, 4.5 Å apart. The pairs that O bridges at over 140° are Pu–O–U at 4.38 Å (152°), all parallel; and Pu–O–U at 4.48 Å (180°), all opposed.", "This is the lowest state found from ten collinear starts. The list's distances and energies, per U or Pu atom, are from rougher runs with fewer k-points, on the structure relaxed from parallel spins. With the two compared states relaxed and with the full k-points, this state lies 1.1 meV per U or Pu atom below parallel spins. The list leaves out further states, from +4.4 up.", "An order of the f orbitals strains the crystal by up to 0.2%, which is averaged out in the structure that is given.", "The electrons with a U may settle in several states, and this is the lowest that a search found in this cell. The orbitals with a U have less symmetry than the starting structure, and the atoms were free to follow. A run that starts from free atoms' orbitals, with high parallel spins, ends instead in a metal. That lies 46 meV per atom above the lowest state that a search of the orbitals finds, with both on a starting guess that a learned potential had relaxed and DFT hadn't."]}}